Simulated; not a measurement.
{"title": "AsH₂* → AsH* + H*, at the two atoms of one dimer (Si–AsH₂ and Si–H) on Si(001)-2×1", "sort": "decomposition of an adsorbed fragment", "process": "epitaxy on Si from the vapour, or its doping, pretreatment or contamination", "equation": "AsH₂* → AsH* + H*", "surface": "Si(001)-2×1: rows of dimers, eight to a cell. It is clean but for the reacting site. The site is the two atoms of one dimer (Si and Si), of which the first bears AsH₂ and the second H. In the equation, * marks a group on the surface.", "series": [{"series": "decomposition of an adsorbed fragment, as the reaction changes (crystal: Si; face: (001)-2×1; cover of the other sites: none; site: the two atoms of one dimer; other atom's group: H)", "what_changes": "the reaction", "here": "AsH₂* → AsH* + H*, at the two atoms of one dimer (Si–AsH₂ and Si–H)"}, {"series": "decomposition of an adsorbed fragment, as the crystal changes (reaction: AsH₂* → AsH* + H*; face: (001)-2×1; cover of the other sites: none; site: the two atoms of one dimer; other atom's group: H)", "what_changes": "the crystal", "here": "Si, at the two atoms of one dimer (Si–AsH₂ and Si–H)"}, {"series": "decomposition of an adsorbed fragment, as the crystal changes (reaction: AsH₂* → AsH* + H*; face: (001)-2×1; cover of the other sites: none; other atom's group: H; strain: that of growth on Si; at the two atoms of one dimer (Si–AsH₂ and Si–H))", "what_changes": "the crystal", "here": "Si"}, {"series": "decomposition of an adsorbed fragment, as the face changes (reaction: AsH₂* → AsH* + H*; crystal: Si; cover of the other sites: none; other atom's group: H)", "what_changes": "the face", "here": "(001)-2×1, at the two atoms of one dimer (Si–AsH₂ and Si–H)"}, {"series": "decomposition of an adsorbed fragment, as the site changes (reaction: AsH₂* → AsH* + H*; crystal: Si; face: (001)-2×1; cover of the other sites: none; other atom's group: H)", "what_changes": "the site", "here": "at the two atoms of one dimer (Si–AsH₂ and Si–H)"}, {"series": "decomposition of an adsorbed fragment, as the top layers change (reaction: AsH₂* → AsH* + H*; crystal: Si; face: (001)-2×1; cover of the other sites: none; site: the two atoms of one dimer; other atom's group: H)", "what_changes": "the top layers", "here": "the crystal's own, at the two atoms of one dimer (Si–AsH₂ and Si–H)"}], "method": {"slab": "The slab has 7 atomic layers, and was built at the bulk's r²SCAN+rVV10 lattice constants. Its lowest two layers are held, as is the underside's ending of H. The top's reconstruction and cover were chosen, and weren't tested against others. For this record DFT relaxed all but the 64 held atoms of the slab's 148 (Si₁₁₂AsH₃₅), in a periodic cell of 15.37 by 15.37 Å at 90° (2.36 nm²) that is 25 Å high.", "dft": "Plane-wave PAW DFT in our DFT code, with a cutoff of 510 eV (around which the plane waves fade out), the single k-point (0.25, 0.25), Gaussian smearing of 0.02 eV and a dipole correction. Structures were converged on r²SCAN+rVV10's own forces, to 0.03 eV/Å unless a doubt says otherwise, by our optimiser, in which a learned potential only chooses the next point. Each energy is then a single point with a search for lower electronic states, magnetic ones included. The values in HSE06-D3(BJ), rev-vdW-DF2 and RPBE are such single points on r²SCAN+rVV10's structures, and not those methods' own minima or saddles. RPBE has no dispersion term, so can put a state that dispersion binds, as it does a large adsorbed molecule, far too high.", "search": "Paths were searched with the potential PET-MAD (PET-MAD-S 1.6, learned from r²SCAN without spin), with D3(BJ) added. From 16 choices of reacting atoms it relaxed 112 poses with the bonds half made, tried to climb from 16 of them to saddles, and drove the bonds from 10 other starts, and found 7 paths, repeats included. The choices were of these sorts: the group's H moves to a surface Si atom that is two bonds from its site, and its As atom bonds to a surface Si atom that is bonded to its site; the group's H moves to a surface Si atom that is two bonds from its site, and its As atom bonds to a surface Si atom that is two bonds from its site; the group's H moves to a surface Si atom that is two bonds from its site, and its As atom bonds to a surface Si atom that is three or more bonds from its site; the group's H moves to a surface Si atom that is three or more bonds from its site, and its As atom bonds to a surface Si atom that is bonded to its site; the group's H moves to a surface Si atom that is three or more bonds from its site, and its As atom bonds to a surface Si atom that is two bonds from its site; the group's H moves to a surface Si atom that is three or more bonds from its site, and its As atom bonds to a surface Si atom that is three or more bonds from its site. 3 of the lowest paths were then tried in DFT. The record gives one that runs downhill from the gas if there is one, and otherwise the lowest, preferring those without side reactions. Each saddle has a negative curvature in DFT, and was followed down on both sides. A lower path, or another reaction altogether, may exist.", "zero_point_terms": "They are harmonic, from the vibrations of 12 atoms at and around the reacting bonds, with all the others held. Each is for r²SCAN+rVV10's own states, and needn't suit a method whose value is between others.", "warnings": "The optimiser's points go through the program's interface for dynamics, which can warn of a trajectory's energy whenever the search jumps to an unrelated structure. A real change of electronic state at a given structure shows against its single point, and is then listed as a doubt."}, "known_errors": ["This sort of step missed our check against measurements. Against a barrier that we estimated from the measured lifetime of SiH₃ on Si(001) and an assumed prefactor, with zero-point terms added and the lowest of our mechanisms, r²SCAN+rVV10 was 0.34 eV too low (36% of its size). On the same structures the error was 0.34 eV (37%) in HSE06-D3(BJ), 0.53 eV (56%) in rev-vdW-DF2, 0.40 eV (43%) in RPBE.", "In 94 random steps of this kind, a second search with two to four times the tries found a path more than 0.1 eV lower, or one with no barrier, in 6, where barriers averaged 1.0 eV. Six slower ones hadn't ended, and neither search can find a mechanism that wasn't among its routes.", "On our structures, mostly of non-metals, VASP's single points repeated 133 of r²SCAN+rVV10's barriers to 0.008 eV on average (1% of their mean size), and 159 reaction energies to 0.012 eV (1%). A finer k-mesh moved such values by under 0.01 eV on average (under 1%), and by 0.17 eV at most.", "Energies are electronic ones, extrapolated to no smearing, with no zero-point, thermal or entropy terms and no spin–orbit coupling. They hold for this slab and coverage, and the slab's size wasn't varied for this case."], "doubts": ["Some of these results are doubtful; see the notes after them."], "reacting_bonds": {"site_and_mechanism": "the group's H moves to a surface Si atom that is two bonds from its site, and its As atom bonds to a surface Si atom that is two bonds from its site", "bonds_to_form": ["H147–Si15", "As146–Si7"], "bonds_to_break": ["As146–H147"]}, "outcome": "One saddle was found on the path.", "values": [{"quantity": "barrier", "definition": "The energy of the saddle less that of the surface before the step. The path itself starts 0.18 eV above the latter, and no barrier between those two was calculated.", "eV": {"r²SCAN+rVV10": 0.64, "HSE06-D3(BJ)": 0.84, "rev-vdW-DF2": 0.89, "RPBE": 0.94}, "agreement": "The slab's 3 methods with dispersion span 0.25 eV, or 39% of r²SCAN+rVV10's value.", "zero_point_term_to_add_eV": {"r²SCAN+rVV10": -0.1}}, {"quantity": "reverse barrier", "definition": "The energy of the saddle less that of the path's end.", "eV": {"r²SCAN+rVV10": 1.37, "HSE06-D3(BJ)": 1.42, "rev-vdW-DF2": 1.33, "RPBE": 1.34}, "agreement": "The slab's 3 methods with dispersion span 0.09 eV, or 7% of r²SCAN+rVV10's value.", "zero_point_term_to_add_eV": {"r²SCAN+rVV10": -0.12}}, {"quantity": "reaction energy", "definition": "The energy of the path's end less that of the surface before the step. It's negative where the step releases energy. The product is the minimum in which this path ends, and may not be the lowest.", "eV": {"r²SCAN+rVV10": -0.73, "HSE06-D3(BJ)": -0.58, "rev-vdW-DF2": -0.44, "RPBE": -0.4}, "agreement": "The slab's 3 methods with dispersion agree on the sign, and span 0.29 eV, or 40% of r²SCAN+rVV10's value. RPBE, without dispersion, has the same sign as r²SCAN+rVV10.", "zero_point_term_to_add_eV": {"r²SCAN+rVV10": 0.02}}, {"quantity": "reaction energy to the lowest product found", "definition": "The same equation's energy, to the lowest product of a separate search over sites and conformers, which was built by rule and relaxed by DFT. No path to that product was calculated. This case's series take this value. Its route or site, before it relaxed: the group's As atom bridges to a Si atom of the next dimer along the row, and what it loses takes that dimer's other atom. In it Si15 is bonded to Si27, Si16, Si31 and As146; Si16 is bonded to H147, Si28, Si32 and Si15; As146 is bonded to H148, Si15 and Si11; H147 is bonded to Si16. Its total moment in r²SCAN+rVV10 is 0.0 μB, unlike that of the path's end.", "eV": {"r²SCAN+rVV10": -0.9, "HSE06-D3(BJ)": -0.82, "rev-vdW-DF2": -0.81, "RPBE": -0.76}, "agreement": "The slab's 3 methods with dispersion agree on the sign, and span 0.09 eV, or 10% of r²SCAN+rVV10's value. RPBE, without dispersion, has the same sign as r²SCAN+rVV10."}], "rate_constants": {"about": "log₁₀ of rates in s⁻¹ over one saddle at one site, by harmonic transition-state theory. Each takes its method's energies, and r²SCAN+rVV10's quantum vibrations of the atoms that the zero-point terms cover, with those under 50 cm⁻¹ raised to that. The spread is that of the methods with dispersion. It isn't the whole error, since tunnelling, other paths, anharmonic motion and the other atoms' entropy are left out. None is given where a barrier is too low for the theory, or from a molecule that the method binds by under 3kT. They haven't been checked against measurements, and aren't rates of growth or etching.", "tables": [{"of": "From the surface before the step over the saddle.", "rates": [{"celsius": 400, "log10_per_second": {"r²SCAN+rVV10": 8.5, "HSE06-D3(BJ)": 7.0, "rev-vdW-DF2": 6.6, "RPBE": 6.3}, "spread_in_decades": 1.9}, {"celsius": 600, "log10_per_second": {"r²SCAN+rVV10": 9.5, "HSE06-D3(BJ)": 8.4, "rev-vdW-DF2": 8.0, "RPBE": 7.8}, "spread_in_decades": 1.5}, {"celsius": 800, "log10_per_second": {"r²SCAN+rVV10": 10.1, "HSE06-D3(BJ)": 9.2, "rev-vdW-DF2": 9.0, "RPBE": 8.7}, "spread_in_decades": 1.1}, {"celsius": 1000, "log10_per_second": {"r²SCAN+rVV10": 10.6, "HSE06-D3(BJ)": 9.8, "rev-vdW-DF2": 9.6, "RPBE": 9.4}, "spread_in_decades": 1.0}]}, {"of": "Backwards from the path's end over the saddle.", "rates": [{"celsius": 400, "log10_per_second": {"r²SCAN+rVV10": 4.1, "HSE06-D3(BJ)": 3.7, "rev-vdW-DF2": 4.4, "RPBE": 4.3}, "spread_in_decades": 0.7}, {"celsius": 600, "log10_per_second": {"r²SCAN+rVV10": 6.3, "HSE06-D3(BJ)": 6.1, "rev-vdW-DF2": 6.6, "RPBE": 6.5}, "spread_in_decades": 0.5}, {"celsius": 800, "log10_per_second": {"r²SCAN+rVV10": 7.8, "HSE06-D3(BJ)": 7.5, "rev-vdW-DF2": 8.0, "RPBE": 7.9}, "spread_in_decades": 0.5}, {"celsius": 1000, "log10_per_second": {"r²SCAN+rVV10": 8.7, "HSE06-D3(BJ)": 8.5, "rev-vdW-DF2": 8.9, "RPBE": 8.9}, "spread_in_decades": 0.4}]}]}, "notes": ["Where two minima follow each other on the path, the saddle between them wasn't located. They can differ in conformation or in bonding.", "HSE06-D3(BJ)'s values are less sure, since the program warned of the surface before the step, the saddle and the path's end (dispersion reference change).", "rev-vdW-DF2's values are less sure, since the program warned of the path's end (changed order)."], "states": {"about": "All of these are r²SCAN+rVV10's, unless a key names another method. An atom's number is its place in the cell, and a bonded neighbour is any atom within about 1.3 times the sum of the covalent radii, which at a saddle can be a mere contact. Energies count from the surface before the step, with any arriving gas far away. An imaginary wavenumber is from DFT's curvature along a direction that the optimiser's model gave, so its size is a lower limit. Stiff vibrations are the harmonic ones above 1300 cm⁻¹, of the atoms around the reacting bonds alone. Bader's charges are left out where their basins were doubtful, and on a slab with covalent bonds between like atoms, where their signs can mislead. Löwdin's are on another scale, and are too positive by the electrons that their orbitals miss, as their mean shows. Atoms' moments are Hirshfeld's. A slab's gap and edges are those of the whole thin slab at its k-points, surface states and underside included, so they aren't the material's own. Those points omit Γ, so they can overstate even the slab's gap, and serve only to compare states. The dipole is the whole cell's, and is positive where its positive end is on top.", "in_order": [{"state": "the surface before the step", "is": "a minimum", "energy_eV": 0.0, "lengths_Å": {"H147–Si15": 3.34, "As146–Si7": 4.26, "As146–H147": 1.52}, "stiff_vibrations_per_cm": [2122, 2148], "bonded_neighbours_Å": {"Si7": "Si8 2.32, Si19 2.38, Si23 2.39", "Si15": "Si16 2.32, Si31 2.38, Si27 2.39", "As146": "H147 1.52, H148 1.53, Si11 2.38", "H147": "As146 1.52"}, "loewdin_charges_e": {"Si7": -0.14, "Si15": -0.14, "As146": 0.03, "H147": 0.03, "mean of all atoms": 0.04}, "gap_eV": {"r²SCAN+rVV10": 0.64, "HSE06-D3(BJ)": 1.02}, "band_edges_from_the_vacuum_eV": {"r²SCAN+rVV10": {"highest_filled": -5.31, "lowest_empty": -4.67}, "HSE06-D3(BJ)": {"highest_filled": -5.48, "lowest_empty": -4.46}}, "dipole_e_Å": -0.25}, {"state": "the path's start", "is": "a minimum", "energy_eV": 0.18, "lengths_Å": {"H147–Si15": 3.67, "As146–Si7": 4.46, "As146–H147": 1.52}}, {"state": "the saddle", "is": "a saddle", "energy_eV": 0.64, "lengths_Å": {"H147–Si15": 1.76, "As146–Si7": 5.4, "As146–H147": 1.86}, "angles_deg": {"As146–H147–Si15": 148, "H147–As146–Si7": 130}, "imaginary_wavenumber_per_cm": 954, "stiff_vibrations_per_cm": [2122], "bonded_neighbours_Å": {"Si7": "Si8 2.30, Si19 2.34, Si23 2.34", "Si15": "H147 1.76, Si27 2.34, Si16 2.36, Si31 2.37", "As146": "H148 1.53, H147 1.86, Si11 2.39", "H147": "Si15 1.76, As146 1.86"}, "loewdin_charges_e": {"Si7": 0.02, "Si15": 0.1, "As146": 0.05, "H147": -0.03, "mean of all atoms": 0.04}, "moments_muB": {"cell": 0.0, "Si16": 0.54, "Si7": 0.46, "Si8": -0.46, "As146": -0.39}, "gap_eV": {"r²SCAN+rVV10": 0.53, "HSE06-D3(BJ)": 0.88}, "dipole_e_Å": -0.16}, {"state": "intermediate 1", "is": "a minimum", "energy_eV": -0.01, "lengths_Å": {"H147–Si15": 1.49, "As146–Si7": 4.48, "As146–H147": 4.03}}, {"state": "the path's end", "is": "a minimum", "energy_eV": -0.73, "lengths_Å": {"H147–Si15": 1.49, "As146–Si7": 2.51, "As146–H147": 5.78}, "stiff_vibrations_per_cm": [2106, 2167], "bonded_neighbours_Å": {"Si7": "Si23 2.33, Si8 2.39, Si19 2.41, As146 2.51", "Si15": "H147 1.49, Si31 2.37, Si27 2.37, Si16 2.39", "As146": "H148 1.53, Si7 2.51, Si11 2.51", "H147": "Si15 1.49"}, "loewdin_charges_e": {"Si7": 0.1, "Si15": 0.17, "As146": 0.0, "H147": -0.04, "mean of all atoms": 0.04}, "moments_muB": {"cell": -2.0, "Si16": -0.59, "Si8": -0.58}, "gap_eV": {"r²SCAN+rVV10": 0.51, "HSE06-D3(BJ)": 0.85}, "dipole_e_Å": -0.15}]}, "structures": {"about": "Positions in Å of the reacting groups and the atoms that hold them, with the vacuum along +z. The slab is periodic in its plane, so two bonded atoms may be printed a cell apart. The minima and saddles are r²SCAN+rVV10's.", "the path's start": "Si7 8.48 3.87 14.89; Si8 10.79 3.83 14.85; Si11 8.40 7.69 15.03; Si15 8.48 11.51 14.89; Si16 10.78 11.55 14.84; Si19 7.78 1.94 13.78; Si23 7.80 5.80 13.76; Si27 7.80 9.58 13.76; Si31 7.78 13.43 13.77; As146 7.53 7.53 17.23; H147 7.75 9.02 17.48; H148 6.11 7.78 16.73", "the saddle": "Si7 8.47 3.86 14.91; Si8 10.77 3.83 14.85; Si11 8.42 7.81 15.00; Si15 8.44 11.38 14.96; Si16 10.80 11.51 14.90; Si19 7.78 1.93 13.79; Si23 7.77 5.83 13.85; Si27 7.85 9.59 13.58; Si31 7.77 13.36 13.85; As146 7.69 8.74 17.09; H147 7.98 10.42 16.36; H148 6.25 8.84 16.57", "the path's end": "Si7 8.43 4.14 14.97; Si8 10.81 3.90 14.93; Si11 8.42 7.44 14.96; Si15 8.41 11.49 15.05; Si16 10.80 11.52 14.95; Si19 7.75 2.07 13.93; Si23 7.88 5.78 13.42; Si27 7.76 9.51 13.91; Si31 7.77 13.40 13.80; As146 7.77 5.79 16.73; H147 7.89 11.56 16.44; H148 6.33 5.79 16.22"}, "notes_on_the_results": {"doubts": ["In at least one state a bare dimer is flat, with opposed spins, where the clean face's are buckled. ", "The program warned of the lowest product in HSE06-D3(BJ) (dispersion reference change).", "The total spin changes between intermediate 1 and the path's end. The crossing between the spin states wasn't calculated, and may lie higher or slow the step.", "The program warned of the electronic state or energy of the path's end (changed order)."]}, "run_times": ["relaxations with the learned potential PET-MAD and D3(BJ) (148 atoms): 89 s on 8 vCPUs (AMD EPYC).", "r²SCAN+rVV10 relaxation in our DFT code, with the learned potential PET-MAD choosing the steps, 12 runs (148 atoms): 99 to 1,126 s each on 16 vCPUs (AMD EPYC, Intel Xeon).", "r²SCAN+rVV10 single point in our DFT code, with a search for lower electronic states, 19 runs (148 atoms): 191 to 1,049 s each on 16 vCPUs (AMD EPYC, Intel Xeon).", "search for the step's paths with the learned potential PET-MAD and D3(BJ) (148 atoms): 4,629 s on 16 vCPUs (Intel Xeon).", "r²SCAN+rVV10 search for saddles and their ends in our DFT code, with the learned potential PET-MAD choosing the steps, 2 runs (148 atoms): 1,823 to 4,839 s each on 16 vCPUs (AMD EPYC).", "rev-vdW-DF2 single point in our DFT code, with a search for lower electronic states, 2 runs (148 atoms): 106 to 172 s each on 16 vCPUs (AMD EPYC, Intel Xeon).", "RPBE single point in our DFT code, with a search for lower electronic states, 2 runs (148 atoms): 88 to 94 s each on 16 vCPUs (AMD EPYC, Intel Xeon).", "HSE06-D3(BJ) single point in our DFT code, with a search for lower electronic states (148 atoms): 20 s on one H200.", "rev-vdW-DF2 single points on 2 structures in our DFT code, with a search for lower electronic states (148 atoms): 733 s on 16 vCPUs (AMD EPYC).", "RPBE single points on 2 structures in our DFT code, with a search for lower electronic states (148 atoms): 600 s on 16 vCPUs (Intel Xeon).", "HSE06-D3(BJ) single points on 2 structures in our DFT code, with a search for lower electronic states (148 atoms): 48 s on one H200.", "r²SCAN+rVV10 force constants by finite differences in our DFT code, 3 runs (148 atoms): 1,134 to 4,503 s each on 16 vCPUs (AMD EPYC).", "search for the lowest product with the learned potential PET-MAD and D3(BJ) (148 atoms): 620 s on 16 vCPUs (AMD EPYC).", "HSE06-D3(BJ) single point in our DFT code, with a search for lower electronic states (148 atoms): 648 s on 16 vCPUs (AMD EPYC)."]}